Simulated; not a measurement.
{"material": "amorphous Hf₈₉Mg₁₁ oxide", "family": "amorphous high-κ oxides", "design": {"base": "Hf", "second": "Mg", "second_percent": 11, "third": null, "third_percent": 0, "fourth": null, "fourth_percent": 0, "nitrogen": 0}, "nominal_atomic_percent": {"Hf": 30.8, "Mg": 3.81, "O": 65.4}, "method": "One cell of this glass, which learned potentials quenched from the melt and DFT then relaxed. One cell's values scatter about the glass's. Springs kept the hot anions from pairing. So fast a quench leaves more disorder than a real glass has, and the composition may really crystallise or unmix. VASP then calculated the cells in r²SCAN+rVV10 at one k-point, without spin. A cell counts as relaxed if no force is over 0.15 eV/Å. A learned potential proposes how the ions follow a strain or a field, and directions in which it slides are pinned. That can leave one cell's modulus a fifth too high. The moduli are Voigt's averages, an upper bound. Neighbours are counted within 1.32 times the cation's usual distance to its three nearest anions, and their means are over the cations. The mean bond length averages each kind of bond's median. The formation energy is from the elements' crystals and molecules, whose runs had their own cutoff and k-meshes, with no correction. The electrons' responses are plain r²SCAN's. The spectrum is of independent electrons on a finer mesh, with the empty bands raised by HSE06's shift. Tauc's line is fitted where α is 30,000 to 200,000 per cm, and no gap is given where it ends well below the cells' lowest transitions. The index is at 633 nm, from ε∞ in a finite field, with that spectrum's dispersion.", "check_against_measurements": {"summary": "Against measurements on dense films and bulk glasses of oxides and oxynitrides, this method's mean error, and its root-mean-square error in a change, were: density 1% low and 5% (45 cases); Young's modulus 18% low and 21% (29 cases); index 1% high and 3% (34 cases); dielectric constant κ 3% low and 37% (76 cases); Tauc gap 13% low and 23% (31 cases, and 1 with no value). Over amorphous materials of all sorts, they were 1% high and 2% for 50 bond lengths, and 1% high and 13% for 53 coordination numbers. No formation energy or thermal conductivity was compared.", "properties": {"density": {"bar": "met", "least_change_taken_as_resolved": "12%"}, "Young's modulus": {"bar": "missed, with an error in a change of 21% (23% among films), against a bar of 11% and 64% for predicting no change", "least_change_taken_as_resolved": "26%"}, "refractive index": {"bar": "missed, with an error in a change of 4.1% among films, against a bar of 3.5% and 19% for predicting no change", "least_change_taken_as_resolved": "7%"}, "dielectric constant κ": {"bar": "missed, with an error in a change of 37% (45% among films), against a bar of 15% and 90% for predicting no change", "least_change_taken_as_resolved": "57%"}, "Tauc gap": {"bar": "missed, with an error in a change of 23%, against a bar of 9% and 39% for predicting no change", "least_change_taken_as_resolved": "26%"}, "mean bond length": {"bar": "missed, with an error in a change of 2.7% among films, against a bar of 2% and 22% for predicting no change", "least_change_taken_as_resolved": "4%"}, "mean coordination number": {"bar": "missed, with an error in a change of 13% (15% among films), against a bar of 10% and 69% for predicting no change", "least_change_taken_as_resolved": "17%"}}}, "atoms_in_the_cell": {"Hf": 31, "Mg": 3, "O": 65}, "density_g_per_cm3": 9.12, "youngs_modulus_gpa": 146.756, "mean_coordination": 6.324, "mean_bond_length_angstrom": 2.09, "formation_energy_ev_per_atom": -3.68, "static_dielectric_constant": 21.72, "refractive_index": 2.071, "tauc_gap_ev": 5.533, "bulk_modulus_gpa": 125.739, "shear_modulus_gpa": 56.208, "electronic_dielectric_constant": 4.166, "hse06_gap_between_levels_at_gamma_ev": 5.461, "failures": [], "structure_from_the_learned_potential": {"cubic_cell_side_angstrom": 10.696, "positions_angstrom": {"Hf": [[4.372, 0.69, 9.749], [6.513, 1.78, 1.666], [9.409, 10.48, 5.858], [6.383, 9.79, 7.182], [2.092, 5.189, 5.625], [1.765, 2.463, 9.134], [9.576, 0.537, 9.434], [1.715, 4.981, 1.99], [4.231, 7.382, 10.673], [1.014, 8.241, 5.949], [6.972, 7.832, 3.776], [6.677, 2.796, 8.545], [9.739, 8.031, 8.816], [3.691, 1.858, 6.167], [10.2, 2.535, 3.273], [9.787, 3.455, 10.565], [1.592, 5.764, 9.23], [4.969, 4.268, 4.032], [9.581, 5.532, 4.508], [7.231, 6.185, 9.943], [9.92, 6.942, 1.377], [2.917, 1.698, 2.516], [7.294, 5.928, 6.683], [4.204, 3.998, 0.173], [2.09, 9.215, 8.826], [7.377, 2.46, 5.095], [3.647, 7.296, 3.564], [8.679, 10.279, 2.559], [1.092, 9.427, 2.819], [7.054, 9.486, 10.547], [10.332, 3.09, 6.711]], "Mg": [[4.827, 9.897, 2.359], [3.816, 9.121, 5.669], [7.983, 4.55, 2.187]], "O": [[3.001, 4.132, 9.233], [9.011, 2.819, 1.616], [6.009, 7.884, 9.803], [8.167, 6.842, 5.141], [0.924, 4.345, 0.13], [4.712, 10.59, 6.535], [7.928, 2.728, 6.996], [6.312, 3.58, 2.589], [10.037, 0.941, 7.532], [9.989, 8.847, 1.957], [4.886, 1.229, 2.632], [6.183, 0.03, 8.965], [7.658, 1.219, 3.284], [6.49, 4.507, 5.426], [4.797, 2.114, 8.111], [2.963, 7.25, 9.144], [1.77, 2.419, 7.066], [8.454, 7.784, 10.691], [8.538, 5.082, 0.304], [10.615, 3.518, 8.658], [8.324, 9.615, 8.836], [6.318, 7.829, 6.701], [0.047, 6.747, 10.204], [5.85, 2.714, 10.559], [6.595, 4.795, 8.467], [5.493, 5.636, 0.195], [0.538, 6.567, 4.95], [2.522, 0.586, 8.836], [7.47, 0.329, 6.121], [2.782, 1.375, 4.467], [5.454, 6.242, 3.676], [3.717, 3.691, 2.11], [1.259, 7.284, 2.154], [9.833, 8.791, 6.833], [8.369, 2.264, 9.58], [10.426, 5.18, 2.492], [8.347, 6.65, 8.3], [8.31, 0.235, 0.607], [9.644, 1.752, 5.139], [0.252, 1.672, 10.373], [6.987, 9.018, 2.028], [2.437, 8.816, 4.201], [8.294, 6.507, 2.695], [8.265, 9.36, 4.309], [2.979, 5.767, 0.566], [10.472, 0.575, 2.751], [8.614, 3.781, 3.957], [4.089, 8.132, 1.783], [2.911, 5.402, 3.619], [9.189, 4.867, 6.399], [1.284, 2.981, 2.467], [3.067, 7.003, 5.709], [5.412, 2.271, 5.035], [0.227, 9.628, 9.598], [0.874, 7.573, 7.987], [3.77, 9.419, 9.99], [3.238, 2.07, 0.122], [3.644, 3.901, 5.616], [1.33, 5.138, 7.381], [2.318, 9.45, 6.893], [5.112, 8.773, 4.131], [2.499, 10.525, 1.96], [0.453, 3.917, 4.922], [5.603, 0.051, 0.666], [0.218, 9.681, 4.705]]}}, "structure_relaxed_by_dft": {"cubic_cell_side_angstrom": 10.656, "positions_angstrom": {"Hf": [[4.352, 0.698, 9.729], [6.53, 1.782, 1.635], [9.388, 10.45, 5.834], [6.395, 9.752, 7.205], [2.072, 5.134, 5.592], [1.754, 2.465, 9.103], [9.534, 0.536, 9.413], [1.711, 4.979, 1.966], [4.229, 7.364, 10.611], [1.029, 8.206, 5.921], [6.93, 7.812, 3.769], [6.641, 2.746, 8.506], [9.705, 8.004, 8.777], [3.674, 1.82, 6.145], [10.159, 2.532, 3.263], [9.75, 3.455, 10.535], [1.595, 5.753, 9.17], [4.936, 4.248, 4.001], [9.528, 5.523, 4.487], [7.211, 6.168, 9.89], [9.873, 6.909, 1.363], [2.903, 1.706, 2.488], [7.236, 5.884, 6.657], [4.188, 4.002, 0.163], [2.086, 9.185, 8.799], [7.342, 2.432, 5.067], [3.61, 7.27, 3.528], [8.662, 10.226, 2.556], [1.103, 9.405, 2.813], [7.024, 9.456, 10.531], [10.277, 3.086, 6.696]], "Mg": [[4.736, 9.901, 2.373], [3.884, 8.958, 5.737], [7.946, 4.544, 2.184]], "O": [[3.001, 4.136, 9.174], [8.938, 2.801, 1.61], [6.006, 7.871, 9.729], [8.111, 6.82, 5.136], [0.953, 4.309, 0.115], [4.709, 10.52, 6.561], [7.906, 2.704, 6.973], [6.286, 3.573, 2.564], [9.998, 0.953, 7.516], [9.979, 8.809, 1.946], [4.869, 1.285, 2.601], [6.191, 0.129, 8.956], [7.64, 1.203, 3.277], [6.455, 4.465, 5.396], [4.731, 2.12, 8.08], [2.973, 7.226, 9.074], [1.751, 2.409, 7.035], [8.433, 7.765, 10.648], [8.533, 5.103, 0.316], [10.557, 3.506, 8.638], [8.267, 9.58, 8.788], [6.233, 7.801, 6.664], [0.066, 6.717, 10.169], [5.812, 2.691, 10.51], [6.581, 4.755, 8.444], [5.486, 5.624, 0.184], [0.535, 6.541, 4.925], [2.496, 0.578, 8.824], [7.442, 0.318, 6.1], [2.753, 1.362, 4.431], [5.425, 6.214, 3.664], [3.692, 3.702, 2.095], [1.296, 7.233, 2.167], [9.81, 8.774, 6.822], [8.333, 2.273, 9.568], [10.375, 5.149, 2.472], [8.308, 6.641, 8.247], [8.281, 0.246, 0.61], [9.61, 1.748, 5.117], [0.246, 1.672, 10.347], [6.994, 8.971, 2.015], [2.435, 8.789, 4.205], [8.264, 6.486, 2.7], [8.238, 9.323, 4.308], [2.977, 5.765, 0.543], [10.465, 0.572, 2.734], [8.57, 3.77, 3.942], [4.099, 8.102, 1.762], [2.9, 5.37, 3.612], [9.129, 4.853, 6.376], [1.273, 2.98, 2.453], [3.055, 6.958, 5.701], [5.384, 2.217, 5.03], [0.212, 9.593, 9.567], [0.88, 7.535, 7.954], [3.778, 9.38, 9.942], [3.21, 2.085, 0.123], [3.632, 3.863, 5.596], [1.274, 5.097, 7.337], [2.331, 9.414, 6.872], [5.078, 8.746, 4.105], [2.546, 10.467, 1.949], [0.434, 3.9, 4.89], [5.571, 0.041, 0.688], [0.213, 9.639, 4.68]]}}, "run_times": ["melt and quench on the learned potential PET-MAD-S 1.6 (with VASP's single points, to correct its pressure), 6 runs (99 to 101 atoms): 2,919 to 16,110 s each on 4 vCPUs (AMD EPYC, Intel Xeon).", "r²SCAN+rVV10 relaxation in VASP, 6 runs (99 to 101 atoms): 345 to 684 s each on 16 vCPUs (AMD EPYC, Intel Xeon).", "r²SCAN response to a field in VASP, 4 runs (99 to 101 atoms): 1,094 to 2,966 s each on 16 vCPUs (AMD EPYC, Intel Xeon).", "r²SCAN+rVV10 force constants in VASP, 4 runs (99 to 101 atoms): 658 to 938 s each on 16 vCPUs (AMD EPYC).", "r²SCAN+rVV10 elastic constants in VASP, 6 runs (99 to 101 atoms): 872 to 1,685 s each on 16 vCPUs (AMD EPYC, Intel Xeon).", "HSE06 levels in VASP, 4 runs (99 to 101 atoms): 220 to 471 s each on 16 vCPUs (AMD EPYC).", "r²SCAN optical spectrum in VASP, 4 runs (99 to 101 atoms): 482 to 913 s each on 16 vCPUs (AMD EPYC, Intel Xeon)."]}